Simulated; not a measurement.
{"formula": "AgOCN", "space_group": "P2_1/m", "property": "Seebeck coefficient against doping and temperature", "of": {"carriers": "holes"}, "method": {"name": "Boltzmann equation at a constant relaxation time, on r²SCAN's bands with spin–orbit coupling and without rVV10", "program": "The DFT code and BoltzTraP2 26.3.1", "known_error": "In our only tests with gaps over 1 eV in r²SCAN, on three oxides and TiCoSb, whose gaps reach 2.2 eV, it fell short of all 14 measured coefficients, typically by a third."}, "notes": ["BoltzTraP2 interpolated the bands from 363 k-points that symmetry leaves distinct, and misses further points near the edges by about 1 meV.", "Each mass is that of one parabolic band with as many holes and the same conductivity or Seebeck coefficient.", "The values without an axis are for grains of all orientations side by side. In so low a symmetry the axes are the conductivity's principal ones, which are found anew at each doping and temperature.", "While one sign of carrier conducts, the coefficient depends on how the relaxation time changes with energy, and not on its length. The second set of values has scattering in proportion to the density of states, which in doped crystals missed measurements by more, nearly always falling short, and sometimes had the wrong sign.", "Doping only moves the Fermi level in the static crystal's bands, which is crude at 10²¹ per cm³. Phonon drag and polarons are left out, and whether the crystal can be so doped or so heated isn't calculated.", "The remaining notes are on the crystal's structure and ground state.", "r²SCAN+rVV10 puts Cu's and Ag's filled d levels too high, so such a compound's gap is typically 0.6 to 1.1 eV too narrow, and can close."], "caution": "Some of these results are doubtful; see the notes after them.", "structure": {"cell": {"a": 3.275, "b": 6.113, "c": 5.605, "beta": 86.41}, "sites": [["Ag", "2a", 0, 0, 0], ["C", "2e", 0.3186, 0.25, 0.4239], ["O", "2e", 0.4402, 0.25, 0.6191], ["N", "2e", 0.2045, 0.25, 0.2248]], "relaxed_in": "r²SCAN+rVV10", "starting_structure": "a measured one from the Crystallography Open Database"}, "values": {"net_doping_per_cm3": [1e+18, 1e+19, 1e+20, 1e+21], "seebeck_coefficient_microvolt_per_K": {"300 K": [657, 459, 264, 95], "600 K": [738, 540, 343, 155], "900 K": [783, 585, 387, 194]}, "seebeck_coefficient_with_scattering_by_density_of_states_microvolt_per_K": {"300 K": [612, 414, 222, 67], "600 K": [697, 499, 302, 121], "900 K": [742, 544, 346, 156]}, "seebeck_coefficient_by_axis_microvolt_per_K": {"best conducting": {"300 K": [658, 460, 265, 97], "600 K": [738, 540, 342, 153], "900 K": [778, 579, 381, 186]}, "second": {"300 K": [649, 451, 255, 87], "600 K": [729, 531, 334, 149], "900 K": [778, 580, 382, 192]}, "third": {"300 K": [687, 489, 295, 117], "600 K": [769, 571, 373, 178], "900 K": [816, 618, 420, 226]}}, "conductivity_over_relaxation_time_1e18_per_ohm_m_s": {"300 K": [0.016, 0.16, 1.6, 15], "600 K": [0.015, 0.15, 1.5, 14], "900 K": [0.013, 0.13, 1.3, 12]}, "conductivity_over_relaxation_time_by_axis_1e18_per_ohm_m_s": {"best conducting": {"300 K": [0.023, 0.23, 2.3, 21], "600 K": [0.021, 0.21, 2.1, 20], "900 K": [0.019, 0.19, 1.8, 17]}, "second": {"300 K": [0.021, 0.21, 2.1, 18], "600 K": [0.018, 0.18, 1.8, 16], "900 K": [0.016, 0.16, 1.6, 14]}, "third": {"300 K": [0.0044, 0.044, 0.45, 5.4], "600 K": [0.0051, 0.051, 0.52, 5.4], "900 K": [0.0053, 0.053, 0.54, 5.4]}}, "fermi_level_below_the_valence_band_top_eV": {"300 K": [-0.13, -0.07, -0.01, 0.09], "600 K": [-0.32, -0.2, -0.08, 0.07], "900 K": [-0.53, -0.35, -0.17, 0.03]}, "conductivity_mass_in_electron_masses": {"300 K": [1.7, 1.7, 1.8, 1.9], "600 K": [1.9, 1.9, 1.9, 2.1], "900 K": [2.1, 2.1, 2.1, 2.3]}, "seebeck_mass_in_electron_masses": {"300 K": [3.5, 3.5, 3.5, 3.4], "600 K": [3.3, 3.3, 3.3, 3.2], "900 K": [3.1, 3.1, 3.1, 3.0]}, "highest_power_factor_over_relaxation_time_1e10_W_per_m_K2_s": {"300 K": 15, "600 K": 33, "900 K": 47}, "doping_at_that_power_factor_per_cm3": {"300 K": 4e+20, "600 K": 9e+20, "900 K": 1e+21}, "seebeck_coefficient_at_that_power_factor_microvolt_per_K": {"300 K": 147, "600 K": 161, "900 K": 194}, "gap_of_these_bands_eV": 3.34}, "ground_state": {"method": "r²SCAN+rVV10", "program": "dft", "energy_above_hull_meV_per_atom": 241, "magnetic_order": "none"}, "notes_on_the_results": {"notes": ["The bands have a gap of 3.34 eV, against a gap of 3.36 eV without spin–orbit coupling.", "Within 0.3 eV of their top, the valence bands have maxima at a point near k = (0.39, 0, −0.22) (2 valleys) and at the zone-boundary point k = (0.5, 0, 0.5) (one valley, 0.27 eV lower). Here k is in the reciprocal axes of the conventional cell. Valleys with a barrier of under 15 meV between them count as one.", "The highest power factor is sought among the dopings of 10¹⁷ to 10²¹ per cm³ that give the coefficient the carriers' own sign, and leave the Fermi level within 0.5 eV of the gap. At 900 K it is still rising at one of those limits.", "The remaining notes are on the crystal's structure and ground state.", "Its volume ends 6% smaller than in the measured structure from which it began. The calculation leaves out thermal and zero-point expansion.", "Learned potentials relaxed some other structures of this formula and put them higher, and DFT didn't calculate them, so one may still be lower."]}, "run_times": {"this_property": ["r²SCAN single point, 2 runs (8 atoms): 3 s (84 k-points) and 11 s (330 k-points) on 4 vCPUs (AMD EPYC).", "r²SCAN single point with band energies, 2 runs (8 atoms, 84 k-points): 7 s (bands at 21 k-points) and 13 s (bands at 175 k-points) on 4 vCPUs (AMD EPYC).", "r²SCAN+SOC single point with band energies, 2 runs (8 atoms, 84 k-points): 12 s (bands at 102 k-points) and 20 s (bands at 301 k-points) on 16 vCPUs (AMD EPYC).", "BoltzTraP2, band interpolation and Boltzmann transport (8 atoms, 6 bands, 363 irreducible k-points): 5 s on 4 vCPUs (AMD EPYC).", "BoltzTraP2, band interpolation and search for valleys (8 atoms, 6 bands, 363 irreducible k-points): 3 s on 4 vCPUs (AMD EPYC).", "Together these used 11 vCPU-minutes."]}}